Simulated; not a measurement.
{"material": "amorphous Ca₂Sc₂O₅ on SiGe", "family": "amorphous insulators on silicon, germanium and other cubic channels", "design": {"channel": "SiGe", "host": "Ca", "guest": "Sc", "share": 0.5, "nitrogen": 0}, "what": "one periodic stack of amorphous Ca₂Sc₂O₅ and SiGe(001), with two interfaces", "formula": "Ca28Sc28Ge44O86Si44", "method": "A stack is periodic, with two abrupt interfaces on SiGe(001), and has no native oxide, interlayer, hydrogen or fixed charge. The insulator has just enough extra anions to take the electrons of the faces' cut bonds. The channel is an unstrained, ordered cell of eight atoms, and not a random alloy. The insulator was melted and quenched between the faces by the learned potential PET-MAD, with every mass set to 25 u, under restraints that keep the channel whole, its back bonds free of anions, the anions apart and the film unpolarised. Then r²SCAN relaxed it for up to about eight steps at one k-point, with the channel's inner planes held, and lined up the two sides by the potentials at their atoms. The insulator's edges are medians over 6 cells of the glass alone, which PET-MAD quenched and r²SCAN relaxed. They are from PBE0 with 1/ε∞ of exact exchange, in one snapshot of PET-MAD's zero-point and 300 K vibrations. The channel's edges are HSE06's at r²SCAN's lattice, with the valence edge raised as spin–orbit coupling raises r²SCAN's. The code is our DFT code, but for the channel's lattice and spin–orbit shift and the glass's ε∞, which are VASP's.", "check_against_measurements": {"summary": "This method failed its check, against internal photoemission from one group on 12 channels and photoemission from seven groups on silicon. Between channels, a change in the insulator's conduction edge over the channel's valence edge was 0.68 eV off (root mean square), where 0.5 was allowed and predicting no change gives 0.70. A change of insulator was 0.69 eV off for electrons, against 0.64, and 0.87 for holes, against 0.92. Without silica, both were about twice as far off as predicting no change. Against internal photoemission, the conduction edges of insulators other than silica lay 0.5 eV too low on silicon, on average, and 0.5 eV too high on germanium. Barriers for holes were 0.7 eV too high on average, and Al₂O₃'s and HfO₂'s on silicon 0.9 to 2.3 eV too high. Nine of the alloy channels weren't compared, SiGe among them. The channel's gap, which the barrier for electrons subtracts, is unchecked, as are the density, the permittivity and the bonds.", "properties": {}}, "caveats": ["The potential feels no long-range field, and it sets where the ions near the interface end up, and so the interface's dipole. Melting eight pairs again in r²SCAN moved their mean barriers by up to 0.7 eV, and the standard errors leave that out.", "A stack has a gap if r²SCAN gives it over 0.3 eV at its one k-point. The others are averaged in, and the mean is unsound if they are the majority.", "By our own rule, a cell is partly crystallised if its cations' strongest Bragg peak is over half a perfect crystal's. Glassy ones have 0.15 to 0.4 of it, and some lie between.", "The hybrid's gaps of these glasses can miss those of real films by about 2 eV either way. Silica's is 9.9 eV against a measured 8.9 (Afanas'ev and Stesmans, 2000)."], "this_stack": {"electron_barrier_ev": 2.264, "hole_barrier_ev": 2.506, "r2scan_gap_at_one_k_point_ev": 0.68}, "mean_of_all_stacks": {"electron_barrier_ev": 2.168, "hole_barrier_ev": 2.602, "percent_with_a_gap": 100.0}, "partly_crystallised": false, "strongest_bragg_peak_of_the_cations": 0.209, "mean_atom_of_the_channel_faces": {"bonds_to_insulator_anions": 2.062, "bonds_to_insulator_cations": 0.0, "bonds_along_the_face": 0.0, "share_with_under_four_bonds": 0.0}, "largest_force_left_ev_angstrom": 0.269, "quench_ps": 13.8, "structure_from_learned_potential": {"lattice_angstrom": [[11.106, 0.0, 0.0], [0.0, 11.106, 0.0], [0.0, 0.0, 33.527]], "sites_fractional": [["Si", 0.9919, 0.9707, 0.4176], ["Ge", 0.283, 0.263, 0.4045], ["Si", 0.0377, 0.5233, 0.4171], ["Ge", 0.2343, 0.7457, 0.4175], ["Si", 0.5667, 0.0192, 0.4326], ["Ge", 0.7408, 0.2419, 0.4189], ["Si", 0.4915, 0.4803, 0.4153], ["Ge", 0.7713, 0.7692, 0.4172], ["Si", 0.1295, 0.3837, 0.3727], ["Ge", 0.4043, 0.1096, 0.3701], ["Si", 0.1236, 0.8763, 0.3718], ["Ge", 0.3847, 0.6286, 0.3769], ["Si", 0.6288, 0.3783, 0.373], ["Ge", 0.8852, 0.1221, 0.3783], ["Si", 0.6226, 0.8872, 0.3785], ["Ge", 0.8877, 0.6241, 0.3754], ["Si", 0.0045, 0.2513, 0.3339], ["Ge", 0.2503, 0.0059, 0.3312], ["Si", 0.0037, 0.7501, 0.3315], ["Ge", 0.2531, 0.5081, 0.3317], ["Si", 0.5082, 0.2527, 0.3302], ["Ge", 0.7495, 0.0043, 0.3338], ["Si", 0.5064, 0.756, 0.3348], ["Ge", 0.7521, 0.5054, 0.3325], ["Si", 0.1223, 0.125, 0.2898], ["Ge", 0.3778, 0.375, 0.2898], ["Si", 0.1223, 0.625, 0.2898], ["Ge", 0.3778, 0.875, 0.2898], ["Si", 0.6223, 0.125, 0.2898], ["Ge", 0.8778, 0.375, 0.2898], ["Si", 0.6223, 0.625, 0.2898], ["Ge", 0.8778, 0.875, 0.2898], ["Si", 0.0027, 0.0, 0.2484], ["Ge", 0.2472, 0.25, 0.2484], ["Si", 0.0027, 0.5, 0.2484], ["Ge", 0.2472, 0.75, 0.2484], ["Si", 0.5027, 0.0, 0.2484], ["Ge", 0.7472, 0.25, 0.2484], ["Si", 0.5027, 0.5, 0.2484], ["Ge", 0.7472, 0.75, 0.2484], ["Si", 0.1223, 0.375, 0.207], ["Ge", 0.3778, 0.125, 0.207], ["Si", 0.1223, 0.875, 0.207], ["Ge", 0.3778, 0.625, 0.207], ["Si", 0.6223, 0.375, 0.207], ["Ge", 0.8778, 0.125, 0.207], ["Si", 0.6223, 0.875, 0.207], ["Ge", 0.8778, 0.625, 0.207], ["Si", 0.0027, 0.25, 0.1656], ["Ge", 0.2472, 0.0, 0.1656], ["Si", 0.0027, 0.75, 0.1656], ["Ge", 0.2472, 0.5, 0.1656], ["Si", 0.5027, 0.25, 0.1656], ["Ge", 0.7472, 0.0, 0.1656], ["Si", 0.5027, 0.75, 0.1656], ["Ge", 0.7472, 0.5, 0.1656], ["Si", 0.1223, 0.125, 0.1242], ["Ge", 0.3778, 0.375, 0.1242], ["Si", 0.1223, 0.625, 0.1242], ["Ge", 0.3778, 0.875, 0.1242], ["Si", 0.6223, 0.125, 0.1242], ["Ge", 0.8778, 0.375, 0.1242], ["Si", 0.6223, 0.625, 0.1242], ["Ge", 0.8778, 0.875, 0.1242], ["Si", 0.0052, 0.9988, 0.0826], ["Ge", 0.2471, 0.2492, 0.0806], ["Si", 0.0076, 0.497, 0.0808], ["Ge", 0.253, 0.7466, 0.0837], ["Si", 0.4988, 0.0054, 0.0836], ["Ge", 0.7422, 0.2535, 0.0835], ["Si", 0.5066, 0.5011, 0.0805], ["Ge", 0.752, 0.7454, 0.081], ["Si", 0.1242, 0.3694, 0.0365], ["Ge", 0.3808, 0.1288, 0.0388], ["Si", 0.1299, 0.8705, 0.0427], ["Ge", 0.3928, 0.6388, 0.0399], ["Si", 0.6243, 0.3738, 0.0373], ["Ge", 0.8801, 0.134, 0.0454], ["Si", 0.6247, 0.8841, 0.0452], ["Ge", 0.8905, 0.6252, 0.0377], ["Si", 0.9764, 0.2561, 0.9976], ["Ge", 0.2631, 0.9811, 0.9982], ["Si", 0.0419, 0.7306, 0.9987], ["Ge", 0.2551, 0.5169, 0.0008], ["Si", 0.5233, 0.2284, 0.9954], ["Ge", 0.7417, 0.0182, 0.0044], ["Si", 0.4953, 0.7963, 0.9997], ["Ge", 0.7801, 0.4765, 0.9969], ["Sc", 0.6853, 0.2949, 0.5347], ["Sc", 0.7123, 0.8217, 0.9207], ["O", 0.3429, 0.0722, 0.6004], ["O", 0.567, 0.1025, 0.6368], ["Ca", 0.4369, 0.2508, 0.6191], ["Sc", 0.2235, 0.1938, 0.5652], ["O", 0.6609, 0.6551, 0.7866], ["O", 0.3496, 0.3223, 0.5503], ["O", 0.561, 0.8495, 0.6442], ["Ca", 0.6687, 0.3374, 0.721], ["O", 0.8448, 0.403, 0.765], ["Sc", 0.1396, 0.0192, 0.7521], ["O", 0.7608, 0.4766, 0.85], ["O", 0.4912, 0.4417, 0.7478], ["O", 0.196, 0.2581, 0.9013], ["O", 0.5603, 0.5287, 0.4546], ["Sc", 0.3083, 0.4406, 0.8192], ["Ca", 0.7294, 0.8236, 0.6045], ["Sc", 0.4186, 0.4865, 0.6886], ["O", 0.9475, 0.8233, 0.6075], ["O", 0.2585, 0.4221, 0.7012], ["O", 0.8483, 0.4396, 0.6013], ["O", 0.5149, 0.3517, 0.6722], ["Ca", 0.1189, 0.646, 0.806], ["Ca", 0.5702, 0.5412, 0.8408], ["O", 0.6947, 0.4826, 0.5252], ["Ca", 0.7776, 0.4961, 0.4639], ["Sc", 0.9953, 0.8548, 0.8484], ["O", 0.3837, 0.836, 0.5789], ["O", 0.505, 0.8103, 0.5022], ["O", 0.9153, 0.2402, 0.8449], ["O", 0.6952, 0.7188, 0.546], ["O", 0.388, 0.5987, 0.8054], ["Sc", 0.7563, 0.751, 0.8307], ["Sc", 0.8035, 0.5767, 0.565], ["Sc", 0.7951, 0.3289, 0.8181], ["Sc", 0.4865, 0.2269, 0.8433], ["O", 0.241, 0.2024, 0.4517], ["O", 0.1647, 0.8148, 0.5445], ["Sc", 0.3382, 0.4883, 0.5709], ["Sc", 0.2251, 0.9304, 0.5905], ["Sc", 0.4978, 0.9664, 0.6046], ["Ca", 0.5377, 0.5705, 0.9351], ["Sc", 0.1738, 0.4481, 0.6469], ["Sc", 0.6622, 0.0656, 0.6873], ["O", 0.7808, 0.2799, 0.4697], ["O", 0.7439, 0.6385, 0.6265], ["O", 0.8949, 0.6958, 0.7165], ["O", 0.0119, 0.7967, 0.9576], ["Ca", 0.1233, 0.1521, 0.6627], ["O", 0.5752, 0.7522, 0.962], ["O", 0.1255, 0.6304, 0.4361], ["Ca", 0.3908, 0.2568, 0.7366], ["Sc", 0.8267, 0.5677, 0.8964], ["O", 0.0804, 0.6021, 0.6505], ["O", 0.661, 0.1949, 0.8234], ["O", 0.6553, 0.9631, 0.8971], ["Sc", 0.5017, 0.0198, 0.5136], ["Sc", 0.7167, 0.8676, 0.5118], ["O", 0.7172, 0.5314, 0.7056], ["O", 0.13, 0.7566, 0.8599], ["O", 0.9535, 0.6155, 0.5339], ["Sc", 0.7225, 0.1744, 0.614], ["O", 0.2156, 0.2826, 0.6188], ["O", 0.2479, 0.8248, 0.4642], ["O", 0.9122, 0.7047, 0.8035], ["O", 0.1413, 0.6276, 0.9853], ["O", 0.9967, 0.9929, 0.8887], ["Ca", 0.6578, 0.4532, 0.6338], ["Ca", 0.1475, 0.6315, 0.9116], ["O", 0.1949, 0.9961, 0.951], ["O", 0.3064, 0.0544, 0.5203], ["O", 0.4672, 0.6627, 0.7035], ["O", 0.3668, 0.271, 0.8032], ["Ca", 0.8071, 0.075, 0.8639], ["O", 0.7166, 0.9301, 0.7242], ["O", 0.0032, 0.1533, 0.9658], ["Ca", 0.0761, 0.6773, 0.5869], ["O", 0.9768, 0.4591, 0.4548], ["O", 0.0771, 0.2627, 0.5346], ["O", 0.4707, 0.3885, 0.8716], ["O", 0.2436, 0.483, 0.8735], ["O", 0.8022, 0.0152, 0.6246], ["Sc", 0.339, 0.7746, 0.5239], ["O", 0.6142, 0.3085, 0.5891], ["Ca", 0.6423, 0.0251, 0.7797], ["O", 0.7866, 0.9208, 0.8161], ["O", 0.3295, 0.5036, 0.9536], ["Sc", 0.5732, 0.6411, 0.5067], ["Ca", 0.0357, 0.7973, 0.6692], ["Sc", 0.2506, 0.0238, 0.4666], ["Ca", 0.0904, 0.3586, 0.7367], ["Ca", 0.673, 0.734, 0.6882], ["O", 0.6529, 0.9839, 0.4705], ["O", 0.1426, 0.4494, 0.7966], ["O", 0.572, 0.1454, 0.732], ["O", 0.1923, 0.1741, 0.7297], ["O", 0.4337, 0.0213, 0.4536], ["O", 0.5563, 0.1885, 0.5141], ["O", 0.8843, 0.36, 0.9821], ["O", 0.371, 0.5282, 0.6292], ["Sc", 0.9298, 0.9837, 0.5851], ["Ca", 0.2071, 0.0731, 0.8862], ["O", 0.7375, 0.7171, 0.4669], ["O", 0.4574, 0.2627, 0.9544], ["O", 0.387, 0.3809, 0.4281], ["O", 0.0425, 0.9621, 0.7111], ["O", 0.7524, 0.2222, 0.6707], ["Sc", 0.328, 0.3623, 0.9118], ["Ca", 0.0768, 0.4586, 0.5152], ["O", 0.1667, 0.5005, 0.575], ["O", 0.4085, 0.1028, 0.8751], ["O", 0.0628, 0.9398, 0.7978], ["O", 0.0317, 0.3494, 0.6679], ["Ca", 0.9825, 0.2994, 0.5949], ["Ca", 0.4016, 0.2787, 0.4884], ["Ca", 0.0158, 0.7981, 0.498], ["O", 0.8988, 0.8656, 0.4344], ["O", 0.3984, 0.8944, 0.981], ["Ca", 0.8946, 0.8711, 0.7538], ["O", 0.0583, 0.0153, 0.4587], ["O", 0.8519, 0.7602, 0.8841], ["O", 0.9884, 0.5202, 0.9006], ["O", 0.6153, 0.963, 0.5577], ["Ca", 0.4997, 0.0417, 0.9284], ["O", 0.6225, 0.1201, 0.9831], ["O", 0.8257, 0.1959, 0.5601], ["Ca", 0.0629, 0.3667, 0.8661], ["Sc", 0.8125, 0.5808, 0.7547], ["Sc", 0.4992, 0.6117, 0.7593], ["O", 0.7315, 0.5296, 0.9496], ["Ca", 0.3846, 0.7386, 0.6431], ["O", 0.4019, 0.603, 0.529], ["Ca", 0.9331, 0.1487, 0.5022], ["Sc", 0.9994, 0.9791, 0.9464], ["O", 0.0865, 0.0723, 0.5953], ["O", 0.8113, 0.946, 0.9631], ["Ca", 0.8977, 0.5297, 0.6631], ["O", 0.6022, 0.1579, 0.4217], ["O", 0.8808, 0.9361, 0.5271], ["O", 0.6369, 0.6761, 0.8842], ["O", 0.2127, 0.8462, 0.6405]]}, "structure_after_r2scan": {"lattice_angstrom": [[11.106, 0.0, 0.0], [0.0, 11.106, 0.0], [0.0, 0.0, 33.527]], "sites_fractional": [["Si", 0.9858, 0.9675, 0.4146], ["Ge", 0.2816, 0.2527, 0.4042], ["Si", 0.0279, 0.5108, 0.4144], ["Ge", 0.2219, 0.7355, 0.4165], ["Si", 0.552, 0.0044, 0.4302], ["Ge", 0.7291, 0.2365, 0.4182], ["Si", 0.4838, 0.4706, 0.4166], ["Ge", 0.7707, 0.7616, 0.4123], ["Si", 0.1304, 0.3751, 0.3723], ["Ge", 0.4034, 0.1035, 0.3691], ["Si", 0.1221, 0.8729, 0.3706], ["Ge", 0.3802, 0.6233, 0.3785], ["Si", 0.6211, 0.3732, 0.373], ["Ge", 0.8806, 0.1231, 0.3778], ["Si", 0.6202, 0.879, 0.3773], ["Ge", 0.8852, 0.6157, 0.3725], ["Si", 0.0025, 0.2493, 0.3331], ["Ge", 0.2476, 0.0034, 0.3303], ["Si", 0.0011, 0.7475, 0.3304], ["Ge", 0.2514, 0.5046, 0.3318], ["Si", 0.5034, 0.2492, 0.3296], ["Ge", 0.747, 0.0016, 0.3336], ["Si", 0.5017, 0.7511, 0.3345], ["Ge", 0.7461, 0.499, 0.3317], ["Si", 0.1223, 0.125, 0.2898], ["Ge", 0.3778, 0.375, 0.2898], ["Si", 0.1223, 0.625, 0.2898], ["Ge", 0.3778, 0.875, 0.2898], ["Si", 0.6223, 0.125, 0.2898], ["Ge", 0.8778, 0.375, 0.2898], ["Si", 0.6223, 0.625, 0.2898], ["Ge", 0.8778, 0.875, 0.2898], ["Si", 0.0027, 0.0, 0.2484], ["Ge", 0.2472, 0.25, 0.2484], ["Si", 0.0027, 0.5, 0.2484], ["Ge", 0.2472, 0.75, 0.2484], ["Si", 0.5027, 0.0, 0.2484], ["Ge", 0.7472, 0.25, 0.2484], ["Si", 0.5027, 0.5, 0.2484], ["Ge", 0.7472, 0.75, 0.2484], ["Si", 0.1223, 0.375, 0.207], ["Ge", 0.3778, 0.125, 0.207], ["Si", 0.1223, 0.875, 0.207], ["Ge", 0.3778, 0.625, 0.207], ["Si", 0.6223, 0.375, 0.207], ["Ge", 0.8778, 0.125, 0.207], ["Si", 0.6223, 0.875, 0.207], ["Ge", 0.8778, 0.625, 0.207], ["Si", 0.0027, 0.25, 0.1656], ["Ge", 0.2472, 0.0, 0.1656], ["Si", 0.0027, 0.75, 0.1656], ["Ge", 0.2472, 0.5, 0.1656], ["Si", 0.5027, 0.25, 0.1656], ["Ge", 0.7472, 0.0, 0.1656], ["Si", 0.5027, 0.75, 0.1656], ["Ge", 0.7472, 0.5, 0.1656], ["Si", 0.1223, 0.125, 0.1242], ["Ge", 0.3778, 0.375, 0.1242], ["Si", 0.1223, 0.625, 0.1242], ["Ge", 0.3778, 0.875, 0.1242], ["Si", 0.6223, 0.125, 0.1242], ["Ge", 0.8778, 0.375, 0.1242], ["Si", 0.6223, 0.625, 0.1242], ["Ge", 0.8778, 0.875, 0.1242], ["Si", 0.0029, 0.9988, 0.0824], ["Ge", 0.2473, 0.2493, 0.08], ["Si", 0.0067, 0.4963, 0.0815], ["Ge", 0.2515, 0.7468, 0.0838], ["Si", 0.4958, 0.0081, 0.0827], ["Ge", 0.745, 0.2514, 0.0844], ["Si", 0.5061, 0.4998, 0.0807], ["Ge", 0.7492, 0.7478, 0.0818], ["Si", 0.1212, 0.3686, 0.0362], ["Ge", 0.3784, 0.1307, 0.0354], ["Si", 0.1243, 0.8671, 0.0427], ["Ge", 0.3874, 0.6341, 0.0395], ["Si", 0.6278, 0.3705, 0.0388], ["Ge", 0.877, 0.1313, 0.0439], ["Si", 0.6214, 0.8846, 0.0448], ["Ge", 0.8857, 0.6241, 0.0401], ["Si", 0.9761, 0.2525, 0.9966], ["Ge", 0.2598, 0.9718, 0.9984], ["Si", 0.0261, 0.7307, 0.9994], ["Ge", 0.2415, 0.5218, 0.9999], ["Si", 0.5254, 0.238, 0.9942], ["Ge", 0.7318, 0.0224, 0.0025], ["Si", 0.4928, 0.7888, 0.0007], ["Ge", 0.7856, 0.4725, 0.9993], ["Sc", 0.6531, 0.2735, 0.5255], ["Sc", 0.7356, 0.7884, 0.9257], ["O", 0.2876, 0.0402, 0.6062], ["O", 0.5235, 0.0698, 0.637], ["Ca", 0.4012, 0.2202, 0.6168], ["Sc", 0.1734, 0.1611, 0.5676], ["O", 0.639, 0.6374, 0.7943], ["O", 0.3059, 0.2874, 0.5568], ["O", 0.5104, 0.8145, 0.6456], ["Ca", 0.6241, 0.3128, 0.7082], ["O", 0.8609, 0.3961, 0.7705], ["Sc", 0.1219, 0.963, 0.7494], ["O", 0.7382, 0.4363, 0.8524], ["O", 0.4553, 0.3865, 0.738], ["O", 0.2116, 0.227, 0.9027], ["O", 0.553, 0.5183, 0.4561], ["Sc", 0.3048, 0.3931, 0.8217], ["Ca", 0.67, 0.7826, 0.606], ["Sc", 0.3773, 0.4503, 0.6855], ["O", 0.8878, 0.7485, 0.6001], ["O", 0.2277, 0.3598, 0.7008], ["O", 0.8516, 0.4284, 0.5966], ["O", 0.494, 0.3513, 0.6575], ["Ca", 0.059, 0.5653, 0.8221], ["Ca", 0.5547, 0.519, 0.8456], ["O", 0.6658, 0.4642, 0.5309], ["Ca", 0.774, 0.5022, 0.4704], ["Sc", 0.9891, 0.8238, 0.8473], ["O", 0.3441, 0.8039, 0.5797], ["O", 0.4818, 0.7854, 0.5041], ["O", 0.9061, 0.2114, 0.8438], ["O", 0.6675, 0.701, 0.5456], ["O", 0.3987, 0.5328, 0.8038], ["Sc", 0.7263, 0.7467, 0.8357], ["Sc", 0.7906, 0.5728, 0.5669], ["Sc", 0.7875, 0.3032, 0.8175], ["Sc", 0.4843, 0.1891, 0.846], ["O", 0.2308, 0.1867, 0.4498], ["O", 0.1279, 0.787, 0.5433], ["Sc", 0.2974, 0.4613, 0.5712], ["Sc", 0.1813, 0.8931, 0.5901], ["Sc", 0.444, 0.9365, 0.6071], ["Ca", 0.5417, 0.5504, 0.9442], ["Sc", 0.1223, 0.4003, 0.6538], ["Sc", 0.6528, 0.0415, 0.678], ["O", 0.763, 0.273, 0.4696], ["O", 0.695, 0.596, 0.6312], ["O", 0.8536, 0.6652, 0.716], ["O", 0.9685, 0.794, 0.9608], ["Ca", 0.0806, 0.1102, 0.6663], ["O", 0.5745, 0.7473, 0.9628], ["O", 0.1091, 0.6236, 0.4328], ["Ca", 0.3564, 0.2126, 0.7389], ["Sc", 0.8151, 0.5395, 0.8931], ["O", 0.0346, 0.5582, 0.6525], ["O", 0.6539, 0.1671, 0.8213], ["O", 0.6667, 0.9016, 0.8899], ["Sc", 0.4759, 0.0051, 0.5108], ["Sc", 0.6912, 0.8359, 0.5063], ["O", 0.6643, 0.5112, 0.724], ["O", 0.1226, 0.7249, 0.858], ["O", 0.9069, 0.5863, 0.5227], ["Sc", 0.6618, 0.1089, 0.596], ["O", 0.1349, 0.2508, 0.618], ["O", 0.2314, 0.8078, 0.4644], ["O", 0.8856, 0.6835, 0.8053], ["O", 0.1255, 0.6314, 0.9828], ["O", 0.9918, 0.9677, 0.8878], ["Ca", 0.6432, 0.3976, 0.6165], ["Ca", 0.144, 0.6022, 0.9105], ["O", 0.1811, 0.9737, 0.9525], ["O", 0.2883, 0.0291, 0.5196], ["O", 0.4291, 0.6196, 0.7048], ["O", 0.363, 0.2173, 0.8053], ["Ca", 0.8008, 0.0439, 0.8593], ["O", 0.7003, 0.9109, 0.7178], ["O", 0.0017, 0.1543, 0.9628], ["Ca", 0.0592, 0.6383, 0.5892], ["O", 0.9621, 0.4453, 0.4509], ["O", 0.0325, 0.2153, 0.5364], ["O", 0.4531, 0.3525, 0.8692], ["O", 0.2334, 0.4566, 0.8741], ["O", 0.7621, 0.9676, 0.621], ["Sc", 0.3107, 0.7489, 0.5235], ["O", 0.5669, 0.258, 0.5785], ["Ca", 0.6297, 0.0119, 0.7726], ["O", 0.762, 0.9042, 0.8107], ["O", 0.3071, 0.5054, 0.9515], ["Sc", 0.5431, 0.6097, 0.5112], ["Ca", 0.9828, 0.7533, 0.6679], ["Sc", 0.2341, 0.0064, 0.4651], ["Ca", 0.0559, 0.3128, 0.7445], ["Ca", 0.6343, 0.6976, 0.6899], ["O", 0.6309, 0.967, 0.4705], ["O", 0.1356, 0.3883, 0.8014], ["O", 0.562, 0.1263, 0.7233], ["O", 0.1638, 0.1231, 0.7314], ["O", 0.4158, 0.9962, 0.4493], ["O", 0.5203, 0.1754, 0.5035], ["O", 0.8873, 0.3593, 0.9804], ["O", 0.2925, 0.5, 0.6305], ["Sc", 0.8929, 0.9192, 0.5833], ["Ca", 0.223, 0.0405, 0.8896], ["O", 0.7401, 0.7115, 0.4626], ["O", 0.4745, 0.3144, 0.9572], ["O", 0.3795, 0.3717, 0.4299], ["O", 0.0174, 0.9197, 0.7075], ["O", 0.7256, 0.2036, 0.6491], ["Sc", 0.3267, 0.3512, 0.9135], ["Ca", 0.0146, 0.41, 0.5166], ["O", 0.1416, 0.4949, 0.5551], ["O", 0.4233, 0.0614, 0.8817], ["O", 0.034, 0.9126, 0.7954], ["O", 0.9827, 0.3093, 0.6786], ["Ca", 0.9166, 0.2434, 0.6013], ["Ca", 0.3582, 0.2751, 0.4925], ["Ca", 0.9899, 0.7615, 0.4942], ["O", 0.8919, 0.8619, 0.4295], ["O", 0.3937, 0.8828, 0.9808], ["Ca", 0.8671, 0.842, 0.7535], ["O", 0.0455, 0.0083, 0.457], ["O", 0.8519, 0.7301, 0.883], ["O", 0.9834, 0.4993, 0.8842], ["O", 0.5685, 0.9655, 0.5624], ["Ca", 0.526, 0.982, 0.9287], ["O", 0.6127, 0.1228, 0.9789], ["O", 0.7785, 0.166, 0.5527], ["Ca", 0.0608, 0.3157, 0.8692], ["Sc", 0.7927, 0.5651, 0.7631], ["Sc", 0.5012, 0.5501, 0.7553], ["O", 0.7429, 0.5326, 0.952], ["Ca", 0.3388, 0.7013, 0.6449], ["O", 0.3802, 0.5755, 0.532], ["Ca", 0.8978, 0.1067, 0.5009], ["Sc", 0.9888, 0.9762, 0.9456], ["O", 0.0381, 0.0186, 0.5968], ["O", 0.7926, 0.9572, 0.9585], ["Ca", 0.8565, 0.4921, 0.6672], ["O", 0.5998, 0.1399, 0.4198], ["O", 0.852, 0.9044, 0.5243], ["O", 0.6393, 0.642, 0.8895], ["O", 0.156, 0.7858, 0.6346]]}, "definitions": "The barrier for holes is the channel's valence edge less the insulator's, and that for electrons is the insulator's conduction edge less the channel's. By our own rule, the glass's valence edge passes over one filled level for every 20 anions, which in oxides usually puts it 0.2 to 0.7 eV under the highest, and with nitrogen can put it further. Its conduction edge passes over up to as many empty levels that are spread over fewer than ten atoms.", "run_times": ["r²SCAN and HSE06 on the channel's crystal in our DFT code (8 atoms): 40 s on 16 vCPUs (AMD EPYC).", "melt, quench and vibrations of the glass with PET-MAD, 6 runs (108 atoms): 1,427 to 1,481 s each on 4 vCPUs (Intel Xeon).", "r²SCAN relaxation of the glass in our DFT code, 6 runs (108 atoms): 115 to 456 s each on 16 vCPUs (AMD EPYC).", "levels of the glass in our DFT code, once with HSE06 and twice with dielectric-dependent PBE0, 6 runs (108 atoms): 247 to 586 s each on 16 vCPUs (AMD EPYC, Intel Xeon).", "melt and quench of the insulator on the channel with PET-MAD, 10 runs (230 atoms): 980 to 1,509 s each on 16 vCPUs (AMD EPYC, Intel Xeon).", "r²SCAN relaxation of the stack in our DFT code, 10 runs (230 atoms): 177 to 952 s each on 16 vCPUs (AMD EPYC, Intel Xeon)."]}